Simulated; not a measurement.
{"material": "amorphous Ti₃₈Ge₃₃Ta₂₉ oxide", "nominal_atomic_percent": {"Ge": 10.49, "O": 68.2, "Ta": 9.22, "Ti": 12.08}, "how_its_cells_were_made": "The learned potential PET-MAD-S 1.6 cooled 6 melts of about 100 atoms (starting temperature 3600 to 4400 K) at 79 to 97 K/ps, with its pressure corrected to DFT's, to 45% of their starting temperature, and then to 300 K in a few ps. VASP, in r²SCAN+rVV10 without spin, then relaxed each glass's atoms and volume at 0 K. Springs kept the hot anions from pairing. So fast a quench leaves more disorder than a real glass has, and the composition may really crystallise or unmix.", "cell": "Number 1 of 6. One cell's values scatter about the glass's.", "atoms_in_the_cell": {"Ge": 10, "O": 69, "Ta": 10, "Ti": 12}, "structure": {"method": "A learned potential's quench, last relaxed in r²SCAN+rVV10 by our DFT code.", "cubic_cell_side_angstrom": 11.343, "positions_angstrom": {"Ge": [[4.27, 7.21, 6.04], [9.78, 8.06, 10.48], [6.04, 7.05, 8.08], [3.85, 2.21, 2.71], [1.51, 4.08, 2.77], [4.34, 4.94, 3.74], [10.58, 0.96, 5.31], [6.91, 4.27, 7.21], [8.2, 10.33, 0.53], [1.37, 2.37, 7.37]], "O": [[0.49, 3.86, 7.02], [5.9, 7.94, 6.15], [0.68, 0.52, 0.29], [10.98, 10.26, 2.36], [9.48, 4.59, 5.29], [5.44, 3.68, 7.86], [0.89, 4.76, 1.29], [4.61, 0.66, 2.95], [7.42, 10.28, 10.29], [6.04, 6.16, 9.58], [9.61, 3.11, 10.21], [7.15, 1.8, 10.19], [7.25, 5.97, 7.31], [1.22, 10.38, 9.07], [10.8, 2.64, 1.4], [0.65, 7.57, 1.68], [8.15, 3.94, 2.98], [3.1, 2.23, 7.23], [4.59, 2.46, 9.91], [9.16, 1.92, 5.83], [0.22, 9.4, 6.74], [0.65, 1.18, 6.28], [2.67, 7.02, 10.96], [1.7, 7.66, 8.14], [8.18, 3.23, 7.91], [2.78, 5.24, 3.03], [5.6, 7.6, 0.26], [5.46, 5.67, 2.64], [4.53, 3.22, 3.97], [2.09, 2.4, 2.74], [0.43, 8.52, 4.44], [10.11, 6.58, 3.13], [5.99, 1.36, 6.63], [8.56, 6.86, 10.29], [1.65, 6.04, 5.68], [4.85, 10.25, 0.11], [3.81, 8.95, 9.55], [0.17, 5.28, 10.42], [7.17, 10.38, 1.92], [1.06, 2.02, 9.05], [7.42, 1.42, 4.08], [10.05, 0.6, 9.4], [10.77, 1.28, 3.63], [3.04, 8.34, 5.64], [3.88, 8.12, 2.07], [2.14, 9.46, 0.08], [4.33, 6.79, 7.73], [0.39, 4.19, 4.1], [9.66, 10.84, 5.6], [6.9, 3.83, 5.51], [9.33, 5.18, 0.99], [9.61, 9.17, 9.12], [4.53, 5.68, 5.28], [6.59, 4.46, 0.08], [6.58, 1.7, 1.37], [9.34, 8.95, 0.63], [6.12, 8.58, 3.47], [8.43, 8.79, 6.7], [10.74, 6.95, 6.23], [6.9, 10.37, 5.19], [7.66, 6.57, 4.34], [4.98, 0.17, 8.75], [4.29, 2.96, 1.19], [9.14, 8.77, 4.11], [0.17, 7.85, 10.46], [9.21, 0.42, 0.84], [7.49, 6.89, 1.61], [8.06, 0.17, 7.82], [6.48, 8.72, 8.6]], "Ta": [[8.63, 1.91, 9.16], [7.3, 8.37, 4.86], [7.47, 0.6, 5.91], [11.31, 5.11, 5.7], [1.31, 7.83, 6.37], [5.76, 2.81, 11.32], [10.86, 8.42, 2.87], [8.47, 5.8, 2.77], [10.56, 4.12, 0.19], [10.82, 0.74, 1.73]], "Ti": [[6.44, 0.56, 2.69], [8.35, 3.31, 4.66], [5.54, 7.43, 2.13], [6.95, 6.3, 11.07], [1.12, 6.5, 0.2], [4.71, 1.99, 8.07], [0.46, 0.49, 9.82], [1.91, 8.82, 9.68], [8.09, 9.72, 8.4], [3.74, 8.72, 0.34], [5.29, 10.08, 9.73], [10.1, 8.99, 5.82]]}}, "density": {"method": "The volume that VASP's r²SCAN+rVV10 gave after the learned potential's quench.", "known_error": "It was 4% from the measured density (root mean square) in 45 oxide glasses and dense films.", "g_per_cm3": 4.8}, "thermal_conductivity": {"method": "Calculated by the harmonic theory of Allen and Feldman, in r²SCAN+rVV10 without spin, by our plane-wave PAW DFT code. That relaxed the cell's atoms again at its volume, to 0.003 eV/Å, and found its force constants by perturbation theory, at 500 eV and Γ. They were interpolated to 4×4×4 wavevectors, with the long-ranged forces of the Born charges. A mode's diffusivity sums its couplings to the others by the heat flux, and we gave that sum's delta function a Gaussian's standard deviation of 1.1 meV, which is four spacings of the lower half of the modes. The modes have Bose–Einstein statistics, and the structure is frozen at every temperature. Anharmonicity, the long free paths of sound waves, any electrons' heat and a film's interfaces are left out.", "known_error": "It usually reads low, and it failed its check on films. For about 55 bulk oxide glasses at room temperature, it gave a median 0.8 of the measured value, and 0.65 to 1.1 for eight in ten. About a quarter of those were measured as diffusivities, which we multiplied by our own heat capacities. For 19 oxide and nitride films the median was 0.8 too, but that range was 0.5 to 1.6, and it predicted the changes between one laboratory's films no better than assuming none. In–Zn and In–Ga–Zn oxides read 0.45 to 0.75, and no oxide of Hf or Zr could be checked. Other temperatures are nearly unchecked, and the cold values can be much lower still, as Si₃N₄'s was at 100 K.", "at_300_k_w_per_m_k": 0.663, "along_x_y_and_z_at_300_k_w_per_m_k": [0.6, 0.709, 0.681], "by_temperature_w_per_m_k": {"100 K": 0.363, "150 K": 0.481, "200 K": 0.562, "250 K": 0.62, "300 K": 0.663, "400 K": 0.72, "500 K": 0.754, "600 K": 0.775}}, "dielectric_response": {"method": "Perturbation theory in r²SCAN+rVV10 by our DFT code, on a shifted 2×2×2 mesh, with the ions' part from the harmonic modes at Γ. One soft mode can dominate that part in a cell.", "known_error": "These weren't themselves checked against measurements. In 356 oxide cells both constants were a median 2% above those of a method in VASP, whose static constant erred by about 25% against measured oxides. That one was 1.6 to 1.8 times too high for five of nine films with much La or Zr, and only 0.4 to 0.6 of the four highest measured constants, those of Nb₂O₅, SrTa₂O₆, LaLuO₃ and a bismuth borate.", "electronic_dielectric_constant": 3.75, "static_dielectric_constant": 14.0, "mean_born_charges_e": {"Ge": 3.76, "O": -2.2, "Ta": 5.85, "Ti": 4.65}}, "run_times": ["r²SCAN+rVV10 relaxation, perturbation theory with a field and Allen–Feldman sums in our DFT code (101 atoms): 652 s on 16 vCPUs (AMD EPYC)."]}